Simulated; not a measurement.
{"formula": "AgVO3", "space_group": "Cm", "property": "point defect", "of": {"defect": "V vacancy", "site": ["V", "2a", 0.8719, 0, 0.3021]}, "method": {"name": "r²SCAN supercell at one k-point, searched from several starting structures in PBEsol, corrected for its size, and set against HSE06's band edges", "program": "VASP 6.6.1, with our DFT code for the band edges and the permittivity, and pydefect 0.10.1 for the correction", "known_error": "This sort of defect wasn't checked systematically, but donors' levels deeper than 0.1 eV were 0.4 eV from measured ones on average, and anion vacancies' 0.6 eV; formation energies were 0.5 eV off for Schottky and Frenkel pairs, nearly all in halides, and a like calculation of neutral oxygen vacancies was 0.8 eV off."}, "notes": ["The remaining notes are on the crystal's structure and ground state.", "r²SCAN puts Cu's and Ag's filled d levels too high, so such a compound's gap is typically 0.8 to 1.5 eV too narrow, and can close."], "caution": "Some of these results are doubtful; see the notes after them.", "values": {"host_band_gap_eV": 2.85, "stable_charges": [0, -1, -2, -4, -5], "further_charges_may_be_stable": true, "transition_levels": [{"charges": "0/-1", "above_valence_band_eV": null, "below_conduction_band_eV": null}, {"charges": "-1/-2", "above_valence_band_eV": 2.12, "below_conduction_band_eV": 0.73}, {"charges": "-2/-4", "above_valence_band_eV": 2.36, "below_conduction_band_eV": 0.49}, {"charges": "-4/-5", "above_valence_band_eV": 2.67, "below_conduction_band_eV": 0.19}], "formation_energy_with_fermi_level_at_valence_band_top_eV": {"+1": 4.94, "0": null, "-1": 5.19, "-2": 7.31, "-3": 9.99, "-4": 12.03, "-5": 14.69}, "formation_energy_with_fermi_level_in_mid_gap_eV": 3.76, "growth_for_these_energies": {"chemical_potentials_from_elements_at_0_K_eV": {"V": -6.1}, "in_equilibrium_with": ["elemental Ag", "solid AgV₃O₈ from the Materials Project"]}, "unpaired_electrons": {"-1": 2, "-2": 1, "-4": 1, "-5": 0}, "capture_of_a_carrier": {"charge_before": -4, "captures": "hole", "zero_phonon_line_eV": 2.03, "relaxation_energy_eV": 0.35, "mean_phonon_energy_meV": 33, "huang_rhys_factor": null, "classical_barrier_to_nonradiative_capture_eV": 2.05, "emission_peak_if_radiative_eV": 1.69, "emission_width_at_300_K_eV": 0.34}}, "structure": {"cell": {"a": 18.106, "b": 3.553, "c": 8.012, "beta": 104.64}, "sites": [["Ag", "2a", 0, 0, 0], ["Ag", "2a", 0.0988, 0, 0.7311], ["Ag", "2a", 0.2973, 0, 0.9079], ["Ag", "2a", 0.5508, 0, 0.3697], ["V", "2a", 0.2294, 0, 0.4303], ["V", "2a", 0.4205, 0, 0.6383], ["V", "2a", 0.6772, 0, 0.0944], ["V", "2a", 0.8719, 0, 0.3021], ["O", "2a", 0.1428, 0, 0.4645], ["O", "2a", 0.2005, 0, 0.1529], ["O", "2a", 0.2894, 0, 0.6247], ["O", "2a", 0.3601, 0, 0.3651], ["O", "2a", 0.4279, 0, 0.8517], ["O", "2a", 0.5129, 0, 0.6302], ["O", "2a", 0.5852, 0, 0.104], ["O", "2a", 0.6712, 0, 0.8814], ["O", "2a", 0.7389, 0, 0.3607], ["O", "2a", 0.8126, 0, 0.1024], ["O", "2a", 0.8989, 0, 0.575], ["O", "2a", 0.9587, 0, 0.27]], "relaxed_in": "r²SCAN", "starting_structure": "a calculated one from the Materials Project"}, "ground_state": {"method": "r²SCAN", "program": "our DFT code", "energy_above_hull_meV_per_atom": 0, "magnetic_order": "none"}, "notes_on_the_results": {"notes": ["Charges from +1 to −5 were calculated, in a supercell of 80 atoms whose images lie 10.5 Å apart. There, at one mean-value k-point, away from Γ, VASP relaxed 43 defect structures with PBEsol, and then, with r²SCAN, the best at each charge that the defect held. A relaxation stops, often at its first step in the second functional, once it is predicted to gain under 4 meV more in the first or 8 meV in the second, and that gain is counted. One that runs out of steps may have up to 50 meV left. The size correction (after Kumagai and Oba) uses a static permittivity of 11 to 22 by axis. Of three sites it is on the one that is lowest at a charge of −5, by 0.36 and 0.57 eV in PBEsol. Its other charges were started only there, and on another site its levels may differ. Of the four sites that V has, only three were calculated.", "Aligned by the mean electrostatic potential, HSE06's valence-band top lies 0.70 eV below r²SCAN's, and its conduction-band bottom 0.45 eV above r²SCAN's, whose gap is 1.70 eV with the supercell's settings. Unless it is said below, a deep level stays put while those edges move, so its depth changes by that edge's shift.", "The level (0/−1) isn't given: a further hole may well be held like the one before it, but this method can't show how deeply. Whatever that state's energy, the charges +1 and −1 cross 0.13 eV above the valence-band top and 2.73 eV below the conduction-band bottom, so the acceptor level is at least that deep. The level (−2/−4) takes more than one electron at once (negative U), and there the charge −3 lies 0.33 eV higher.", "At a charge of −5, one Ag atom nearby moves 1.3 Å towards the site, and then has 2 O at 2.01 to 2.09 Å, while one other Ag atom moves 1.0 Å towards the site. At a charge of −4, with one unpaired electron and 66% of the atoms' spin on one O and one Ag, one Ag atom nearby moves 1.2 Å towards the site, and then has 2 O at 2.03 to 2.09 Å, while one other Ag atom moves 0.9 Å towards the site. At a charge of −2, with one unpaired electron and 84% of the atoms' spin on two O, one O atom nearby moves 1.6 Å, and then has 1 O at 1.35 Å. At a charge of −1, with two unpaired electrons and 90% of the atoms' spin on two O, one O atom nearby moves 1.1 Å, and then has 1 O at 1.24 Å, while one other O atom moves 0.7 Å. At a charge of +1, one O atom nearby moves 2.0 Å, into the empty site, and then has 2 O at 1.33 to 1.38 Å, while one other O atom moves 1.0 Å.", "By these energies the crystal can't form from O₂ at 1000 K and 1 bar (−1.10 eV for O), so the growth that needs the least of that gas is taken, whether or not it is the best.", "At a charge of −4 the defect can capture a hole from the valence-band top, which frees 2.03 eV. The atoms then move, by 8.4 amu^½ Å in mass-weighted distance, and give 0.35 eV to phonons, so the emission peaks at 1.69 eV. Of that relaxation, 0.12 eV is the correction for the cell's size, mostly for the ions' polarisation beyond it. The motion and its forces are only those within the cell. By the forces that set off that motion, the phonons' mean energy is 33 meV, and so the Huang–Rhys factor is 10. That makes the band 0.25 eV wide at half its height in the cold, and 0.34 eV at 300 K. The two states' parabolas cross 2.0 eV up, which is the classical barrier to capture without light. Any error in HSE06's gap passes into these energies. This capture is at the level (−3/−4), 2.03 eV above the valence-band top and 0.82 eV below the conduction-band bottom. That isn't among the levels above, since the state at a charge of −3 misses being stable by 0.33 eV where it comes nearest. In that state, with two unpaired electrons and 70% of the atoms' spin on one O and two Ag, its 4 nearest O (at first 1.66 to 1.87 Å away) move by 0.1 to 0.4 Å outwards. Stiff modes rule the phonons' mean energy, and far softer ones the atoms' motion, so that Huang–Rhys factor can't be trusted. The hole is taken from its band's edge, though by this method it first traps itself in this crystal, by perhaps 0.25 eV, which would lower the zero-phonon line by as much. In our tests in GaN, this method's emission peaks were 0.15 to 0.9 eV too low.", "At a charge of −3 or above, the vacancy's holes can bond the anions around it in many ways. So further starting structures brought those anions together, or moved one towards the empty site. The most promising new structures, if any, were also relaxed in r²SCAN, and count where it finds them clearly lower. A still lower one isn't ruled out. That near the conduction-band bottom, and at so high a charge, (−4/−5) may not lie in the gap at all, given the error of the correction for the cell's size. At a charge of −5 the correction for the cell's size is 3.2 eV. It takes the charge as a point, and hasn't been tested here at so high a charge, so what rests on that state is less sure than usual.", "These further numbers aren't settled. By r²SCAN's own states, at +1, 0, −1, −2, −3, −4 and −5, (0/−1) lies 0.70 eV inside the valence band.", "Whether a charge more positive than 0 is stable isn't known, since that turns on an energy that this method can't give.", "These numbers aren't settled, and are only for information. With the Fermi level at the valence-band top, the formation energy came out at 5.04 eV or less at a charge of 0. A bound isn't a run's energy, but that of the next charge with a weakly bound carrier added.", "The size correction reaches 3.2 eV, so the energy at a charge of −4 and −5 is less sure. The level (−4/−5) lies inside r²SCAN's own conduction band, and would leave the gap if it moved with that edge to HSE06's. Each charge's spin was chosen at a k-point that splits degenerate levels, and in PBEsol unless another came close there, so a higher one may be the true one. Only the nearest neighbours are listed, so longer bonds may be left out. In such a compound of V, HSE06's gap may be too wide as well as too narrow, and the levels' depths err with it. The edges' error also passes into the formation energies of charged states, and of those with a shallow or localised carrier."]}, "run_times": {"this_property": ["Our DFT code, r²SCAN single point (20 atoms, 60 k-points): 25 s on 4 vCPUs (AMD EPYC).", "Our DFT code, HSE06 single point with band energies (20 atoms, 60 k-points, bands at 4 k-points): 3.6 min on 16 vCPUs (AMD EPYC).", "Our DFT code, r²SCAN single point with band energies (20 atoms, 96 k-points, bands at 4 k-points): 27 s on 4 vCPUs (AMD EPYC).", "Our DFT code, r²SCAN DFPT Γ-point phonons, permittivity and Born charges with their ground state (20 atoms, 80 k-points, further k-points of its own for the field's response): 7 s on one H100 GPU.", "pydefect, finite-size charge corrections, 61 runs: 2 to 6 s each on 4 vCPUs, summing to 2.5 min.", "Its runs, timed or not, include those on the perfect crystal, and any on an element, but not those behind its hull of competing phases."]}}